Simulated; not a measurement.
{"series": "dissociative adsorption, as the cover of the other sites changes (reaction: AsH₂C(CH₃)₃(g) → AsHC(CH₃)₃* + H*; crystal: Si; face: (001)-2×1; at the two atoms of one dimer (bare Ge and bare Ge))", "what_changes": "the cover of the other sites", "about": "These values are gathered from the members' own records, and the series may have further members that aren't given here. A pair of members is compared in the methods that have both. The methods disagree on it if two put it in opposite orders, each by more than any stated margin, and it's otherwise too close to tell if one is within that margin. Signs are counted likewise. A percentage is null where the mean size is within the margin. Agreement between methods doesn't show that they're right.", "quantities": [{"quantity": "the barrier from the lowest earlier minimum on the surface to the saddle, in eV", "methods_and_checks": ["Plane-wave PAW DFT on slabs in the DFT code, with no zero-point terms. A learned potential proposed the structures, r²SCAN+rVV10 converged them, and any other method is a single point on those. This sort of step missed our check against measurements. Against 3 measured activation energies of hydrides' and HCl's sticking on Si(001) and Ge(001), with zero-point terms added and the lowest of our mechanisms for each, r²SCAN+rVV10 was off by 0.33 eV on average (98% of their mean size), and too low in each. On the same structures the error was 0.26 eV (77%) in HSE06-D3(BJ), 0.21 eV (62%) in rev-vdW-DF2, 0.19 eV (57%) in RPBE. An apparent activation energy of sticking is only a rough measure of the saddle's energy from the gas. RPBE has no dispersion term, so can put a state that dispersion binds, as it does a large adsorbed molecule, far too high. The methods' agreement is therefore also counted without it."], "members": [{"member": "H", "r²SCAN+rVV10": 0.61, "HSE06-D3(BJ)": 0.71, "rev-vdW-DF2": 0.63, "RPBE": 0.59, "ωB97M-V": 0.95}, {"member": "none", "note": "Its own record lists a doubt.", "r²SCAN+rVV10": 0.75, "HSE06-D3(BJ)": 0.89, "rev-vdW-DF2": 0.77, "RPBE": 0.73}], "agreement": {"margin": 0.03, "all methods but RPBE": {"on_each_member's_sign": {"agree": 2, "disagree": 0}, "on_each_pair's_order": {"agree": 1, "disagree": 0}}, "all methods": {"on_each_member's_sign": {"agree": 2, "disagree": 0}, "on_each_pair's_order": {"agree": 1, "disagree": 0}}, "HSE06-D3(BJ) against r²SCAN+rVV10": {"on_each_member's_sign": {"agree": 2, "disagree": 0}, "on_each_pair's_order": {"agree": 1, "disagree": 0}, "mean_difference": 0.12, "mean_absolute_difference_as_percent_of_the_mean_size": 17.6, "mean_absolute_difference_in_changes_between_members_as_percent_of_their_mean_size": 28.6}, "rev-vdW-DF2 against r²SCAN+rVV10": {"on_each_member's_sign": {"agree": 2, "disagree": 0}, "on_each_pair's_order": {"agree": 1, "disagree": 0}, "mean_difference": 0.02, "mean_absolute_difference_as_percent_of_the_mean_size": 2.9, "mean_absolute_difference_in_changes_between_members_as_percent_of_their_mean_size": 0.0}, "RPBE against r²SCAN+rVV10": {"on_each_member's_sign": {"agree": 2, "disagree": 0}, "on_each_pair's_order": {"agree": 1, "disagree": 0}, "mean_difference": -0.02, "mean_absolute_difference_as_percent_of_the_mean_size": 2.9, "mean_absolute_difference_in_changes_between_members_as_percent_of_their_mean_size": 0.0}}}, {"quantity": "the largest rise on the whole way from the reactants to the products, any desorption included, in eV", "methods_and_checks": ["Plane-wave PAW DFT on slabs in the DFT code, with no zero-point terms. A learned potential proposed the structures, r²SCAN+rVV10 converged them, and any other method is a single point on those. This sort of step missed our check against measurements. Against 3 measured activation energies of hydrides' and HCl's sticking on Si(001) and Ge(001), with zero-point terms added and the lowest of our mechanisms for each, r²SCAN+rVV10 was off by 0.33 eV on average (98% of their mean size), and too low in each. On the same structures the error was 0.26 eV (77%) in HSE06-D3(BJ), 0.21 eV (62%) in rev-vdW-DF2, 0.19 eV (57%) in RPBE. An apparent activation energy of sticking is only a rough measure of the saddle's energy from the gas. RPBE has no dispersion term, so can put a state that dispersion binds, as it does a large adsorbed molecule, far too high. The methods' agreement is therefore also counted without it."], "members": [{"member": "H", "r²SCAN+rVV10": 0.61, "HSE06-D3(BJ)": 0.71, "rev-vdW-DF2": 0.63, "RPBE": 0.59, "ωB97M-V": 0.95}, {"member": "none", "note": "Its own record lists a doubt.", "r²SCAN+rVV10": 0.75, "HSE06-D3(BJ)": 0.89, "rev-vdW-DF2": 0.77, "RPBE": 0.73}], "agreement": {"margin": 0.03, "all methods but RPBE": {"on_each_member's_sign": {"agree": 2, "disagree": 0}, "on_each_pair's_order": {"agree": 1, "disagree": 0}}, "all methods": {"on_each_member's_sign": {"agree": 2, "disagree": 0}, "on_each_pair's_order": {"agree": 1, "disagree": 0}}, "HSE06-D3(BJ) against r²SCAN+rVV10": {"on_each_member's_sign": {"agree": 2, "disagree": 0}, "on_each_pair's_order": {"agree": 1, "disagree": 0}, "mean_difference": 0.12, "mean_absolute_difference_as_percent_of_the_mean_size": 17.6, "mean_absolute_difference_in_changes_between_members_as_percent_of_their_mean_size": 28.6}, "rev-vdW-DF2 against r²SCAN+rVV10": {"on_each_member's_sign": {"agree": 2, "disagree": 0}, "on_each_pair's_order": {"agree": 1, "disagree": 0}, "mean_difference": 0.02, "mean_absolute_difference_as_percent_of_the_mean_size": 2.9, "mean_absolute_difference_in_changes_between_members_as_percent_of_their_mean_size": 0.0}, "RPBE against r²SCAN+rVV10": {"on_each_member's_sign": {"agree": 2, "disagree": 0}, "on_each_pair's_order": {"agree": 1, "disagree": 0}, "mean_difference": -0.02, "mean_absolute_difference_as_percent_of_the_mean_size": 2.9, "mean_absolute_difference_in_changes_between_members_as_percent_of_their_mean_size": 0.0}}}, {"quantity": "the saddle's energy from the gas, in eV", "methods_and_checks": ["Plane-wave PAW DFT on slabs in the DFT code, with no zero-point terms. A learned potential proposed the structures, r²SCAN+rVV10 converged them, and any other method is a single point on those. This sort of step missed our check against measurements. Against 3 measured activation energies of hydrides' and HCl's sticking on Si(001) and Ge(001), with zero-point terms added and the lowest of our mechanisms for each, r²SCAN+rVV10 was off by 0.33 eV on average (98% of their mean size), and too low in each. On the same structures the error was 0.26 eV (77%) in HSE06-D3(BJ), 0.21 eV (62%) in rev-vdW-DF2, 0.19 eV (57%) in RPBE. An apparent activation energy of sticking is only a rough measure of the saddle's energy from the gas. RPBE has no dispersion term, so can put a state that dispersion binds, as it does a large adsorbed molecule, far too high. The methods' agreement is therefore also counted without it."], "members": [{"member": "H", "r²SCAN+rVV10": -0.63, "HSE06-D3(BJ)": -0.76, "rev-vdW-DF2": -0.46, "RPBE": 0.3, "ωB97M-V": -0.39}, {"member": "none", "note": "Its own record lists a doubt.", "r²SCAN+rVV10": -0.66, "HSE06-D3(BJ)": -0.76, "rev-vdW-DF2": -0.45, "RPBE": 0.29}], "agreement": {"margin": 0.03, "all methods but RPBE": {"on_each_member's_sign": {"agree": 2, "disagree": 0}, "on_each_pair's_order": {"agree": 0, "disagree": 0, "too_close_to_tell": 1}}, "all methods": {"on_each_member's_sign": {"agree": 0, "disagree": 2}, "on_each_pair's_order": {"agree": 0, "disagree": 0, "too_close_to_tell": 1}}, "HSE06-D3(BJ) against r²SCAN+rVV10": {"on_each_member's_sign": {"agree": 2, "disagree": 0}, "on_each_pair's_order": {"agree": 0, "disagree": 0, "too_close_to_tell": 1}, "mean_difference": -0.115, "mean_absolute_difference_as_percent_of_the_mean_size": 17.8, "mean_absolute_difference_in_changes_between_members_as_percent_of_their_mean_size": 100.0}, "rev-vdW-DF2 against r²SCAN+rVV10": {"on_each_member's_sign": {"agree": 2, "disagree": 0}, "on_each_pair's_order": {"agree": 0, "disagree": 0, "too_close_to_tell": 1}, "mean_difference": 0.19, "mean_absolute_difference_as_percent_of_the_mean_size": 29.5, "mean_absolute_difference_in_changes_between_members_as_percent_of_their_mean_size": 133.3}, "RPBE against r²SCAN+rVV10": {"on_each_member's_sign": {"agree": 0, "disagree": 2}, "on_each_pair's_order": {"agree": 0, "disagree": 0, "too_close_to_tell": 1}, "mean_difference": 0.94, "mean_absolute_difference_as_percent_of_the_mean_size": 145.7, "mean_absolute_difference_in_changes_between_members_as_percent_of_their_mean_size": 66.7}}}, {"quantity": "the adsorption energy, in eV", "methods_and_checks": ["Plane-wave PAW DFT on slabs in the DFT code, with no zero-point terms. A learned potential proposed the structures, r²SCAN+rVV10 converged them, and any other method is a single point on those. This sort of step missed our check against measurements. Against 3 measured activation energies of hydrides' and HCl's sticking on Si(001) and Ge(001), with zero-point terms added and the lowest of our mechanisms for each, r²SCAN+rVV10 was off by 0.33 eV on average (98% of their mean size), and too low in each. On the same structures the error was 0.26 eV (77%) in HSE06-D3(BJ), 0.21 eV (62%) in rev-vdW-DF2, 0.19 eV (57%) in RPBE. An apparent activation energy of sticking is only a rough measure of the saddle's energy from the gas. RPBE has no dispersion term, so can put a state that dispersion binds, as it does a large adsorbed molecule, far too high. The methods' agreement is therefore also counted without it."], "members": [{"member": "H", "r²SCAN+rVV10": -1.24, "HSE06-D3(BJ)": -1.47, "rev-vdW-DF2": -1.09, "RPBE": -0.29, "ωB97M-V": -1.34}, {"member": "none", "note": "Its own record lists a doubt.", "r²SCAN+rVV10": -1.42, "HSE06-D3(BJ)": -1.66, "rev-vdW-DF2": -1.22, "RPBE": -0.44}], "agreement": {"margin": 0.03, "all methods but RPBE": {"on_each_member's_sign": {"agree": 2, "disagree": 0}, "on_each_pair's_order": {"agree": 1, "disagree": 0}}, "all methods": {"on_each_member's_sign": {"agree": 2, "disagree": 0}, "on_each_pair's_order": {"agree": 1, "disagree": 0}}, "HSE06-D3(BJ) against r²SCAN+rVV10": {"on_each_member's_sign": {"agree": 2, "disagree": 0}, "on_each_pair's_order": {"agree": 1, "disagree": 0}, "mean_difference": -0.235, "mean_absolute_difference_as_percent_of_the_mean_size": 17.7, "mean_absolute_difference_in_changes_between_members_as_percent_of_their_mean_size": 5.6}, "rev-vdW-DF2 against r²SCAN+rVV10": {"on_each_member's_sign": {"agree": 2, "disagree": 0}, "on_each_pair's_order": {"agree": 1, "disagree": 0}, "mean_difference": 0.175, "mean_absolute_difference_as_percent_of_the_mean_size": 13.2, "mean_absolute_difference_in_changes_between_members_as_percent_of_their_mean_size": 27.8}, "RPBE against r²SCAN+rVV10": {"on_each_member's_sign": {"agree": 2, "disagree": 0}, "on_each_pair's_order": {"agree": 1, "disagree": 0}, "mean_difference": 0.965, "mean_absolute_difference_as_percent_of_the_mean_size": 72.6, "mean_absolute_difference_in_changes_between_members_as_percent_of_their_mean_size": 16.7}}}, {"quantity": "the reaction energy, in eV", "methods_and_checks": ["Plane-wave PAW DFT on slabs in the DFT code, with no zero-point terms. A learned potential proposed the structures, r²SCAN+rVV10 converged them, and any other method is a single point on those. This sort of step missed our check against measurements. Against 3 measured activation energies of hydrides' and HCl's sticking on Si(001) and Ge(001), with zero-point terms added and the lowest of our mechanisms for each, r²SCAN+rVV10 was off by 0.33 eV on average (98% of their mean size), and too low in each. On the same structures the error was 0.26 eV (77%) in HSE06-D3(BJ), 0.21 eV (62%) in rev-vdW-DF2, 0.19 eV (57%) in RPBE. An apparent activation energy of sticking is only a rough measure of the saddle's energy from the gas. RPBE has no dispersion term, so can put a state that dispersion binds, as it does a large adsorbed molecule, far too high. The methods' agreement is therefore also counted without it."], "members": [{"member": "H", "r²SCAN+rVV10": -2.15, "HSE06-D3(BJ)": -2.29, "rev-vdW-DF2": -1.83, "RPBE": -0.95, "ωB97M-V": -2.31}, {"member": "none", "note": "Its own record lists a doubt.", "r²SCAN+rVV10": -2.1, "HSE06-D3(BJ)": -2.23, "rev-vdW-DF2": -1.77, "RPBE": -0.83}], "agreement": {"margin": 0.03, "all methods but RPBE": {"on_each_member's_sign": {"agree": 2, "disagree": 0}, "on_each_pair's_order": {"agree": 1, "disagree": 0}}, "all methods": {"on_each_member's_sign": {"agree": 2, "disagree": 0}, "on_each_pair's_order": {"agree": 1, "disagree": 0}}, "HSE06-D3(BJ) against r²SCAN+rVV10": {"on_each_member's_sign": {"agree": 2, "disagree": 0}, "on_each_pair's_order": {"agree": 1, "disagree": 0}, "mean_difference": -0.135, "mean_absolute_difference_as_percent_of_the_mean_size": 6.4, "mean_absolute_difference_in_changes_between_members_as_percent_of_their_mean_size": 20.0}, "rev-vdW-DF2 against r²SCAN+rVV10": {"on_each_member's_sign": {"agree": 2, "disagree": 0}, "on_each_pair's_order": {"agree": 1, "disagree": 0}, "mean_difference": 0.325, "mean_absolute_difference_as_percent_of_the_mean_size": 15.3, "mean_absolute_difference_in_changes_between_members_as_percent_of_their_mean_size": 20.0}, "RPBE against r²SCAN+rVV10": {"on_each_member's_sign": {"agree": 2, "disagree": 0}, "on_each_pair's_order": {"agree": 1, "disagree": 0}, "mean_difference": 1.23, "mean_absolute_difference_as_percent_of_the_mean_size": 58.1, "mean_absolute_difference_in_changes_between_members_as_percent_of_their_mean_size": 140.0}}}]}